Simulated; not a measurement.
{"material": "Pm-3m TbZn(111) on R-3m Bi₄Se₃(0001)", "family": "joints between two conductors", "design": {"substrate": "Bi4Se3", "film": "TbZn", "fit": 1}, "method": "One abrupt interface between two stoichiometric slabs in vacuum, at 0 K, with the film strained to the substrate. Indices are on the axes of each space group's standard setting. Each crystal was relaxed beforehand in r²SCAN+rVV10 in VASP. The learned potential PET-MAD ranked its faces and endings, and with D3 chose the arrangement, and but for magnetic metals and some other magnets set the film's thinning and inner displacements and each slab's far face, which DFT holds as they are. r²SCAN+rVV10 in our DFT code (PAW, 480 eV, dipole correction) relaxed up to 6 Å on each side of the interface, and the same atoms of each slab alone, for up to three pairs of endings. The values are those of the pair with the highest work of separation less the cost of its two cuts, which is the potential's less what the bare slabs gain in DFT.", "check_against_measurements": {"summary": "The works were compared with published values for 30 pairs. The 6 pairs of solid elements, whose values rest on estimated surface energies, were 0.27 J/m² off (root mean square), but the 24 of a metal on a carbide, nitride or boride, mostly measured as liquid drops and then raised by 28% (the median by which the solid metals' calculated surface energies exceed their liquids' measured surface tensions), were 1.3 J/m² too high on average, and their differences hardly beat predicting none (1.15 against 1.26 J/m²). The work functions of 41 faces, nearly all of elements, were 0.31 eV off, and 0.11 eV too low on average. Works between other compounds, and the distance, are unchecked. About a fifth of the library was added after this comparison: most of its magnets, ordered alloys and semimetals, every crystal of over 24 atoms, and those with Pr, Nd or a noble gas.", "properties": {"work of separation": {"bar": "missed, with an error in a change of 1.18 J/m², against a bar of 0.45 and 1.44 for predicting no change", "least_change_taken_as_resolved": "1.45 J/m²"}, "contact potential": {"bar": "missed, with an error in a change of 0.41 eV, against a bar of 0.30 and 0.82 for predicting no change", "least_change_taken_as_resolved": "0.45 eV"}}}, "known_limit": "Where our DFT code holds a lanthanide's 4f shell in the core, it uses pslibrary's PAW files with an added f projector. That projector was set by agreement with VASP, so a repeat in VASP isn't wholly independent.", "warnings": ["The 4f electrons of Tb are held in the core, as for a trivalent atom, by pslibrary's PAW files with an added f projector that was set by agreement with VASP.", "Nothing tests how far the two crystals would react in time, or whether this interface could be grown. Other faces, endings or oxygen contents can give very different values."], "caution": "Some of these results are doubtful; see the notes after them.", "substrate": {"formula": "Bi4Se3", "space_group": "R-3m", "lattice_lengths_A": [4.275, 4.275, 40.73], "face": "(0001)", "cells_in_the_ending": 1, "outer_planes_before_relaxing": "Se, Bi at 1.5 Å", "on_the_relaxed_bare_face": "each element's outermost atom lies at a depth of 0.0 Å for Se and 1.5 Å for Bi", "bare_work_function_eV": 5.0}, "film": {"formula": "TbZn", "space_group": "Pm-3m", "lattice_lengths_A": [3.546, 3.546, 3.546], "face": "(111)", "cells_in_the_ending": 1, "outer_planes_before_relaxing": "Tb, Zn at 1.0 Å, Tb at 2.0 Å", "on_the_relaxed_bare_face": "each element's outermost atom lies at a depth of 0.0 Å for Tb and 0.9 Å for Zn", "note": "The lattice lengths are the unstrained crystal's, and the bare levels the strained film's.", "bare_work_function_eV": 2.52}, "fit": "3 cells of TbZn(111) on 4 of Bi₄Se₃(0001), with [11-2] along [1-210], in 63.3 Å² and 64 atoms; the film is strained by −1.6% and −1.6% in the plane and +1.3% along its normal", "values": {"work_of_separation_J_per_m2": 2.86, "shortest_distance_across_A": 2.48, "contact_potential_eV": -2.48}, "standard_errors": {}, "definitions": {"work_of_separation_J_per_m2": "The energy to part the interface into two relaxed slabs, with the film still strained.", "shortest_distance_across_A": "The shortest distance between an atom of the substrate and one of the film.", "contact_potential_eV": "The film's work function less the substrate's, on the bare faces that join."}, "search": ["the learned potential PET-MAD, with D3's dispersion, relaxed 32 placings of 4 pairs of endings, and has a work of separation of 2.97 J/m² for this one", "Bi₄Se₃ ends, before relaxing and in one cell of its face, in Se, Bi at 1.5 Å", "TbZn ends, before relaxing and in one cell of its face, in Tb, Zn at 1.0 Å, Tb at 2.0 Å", "the potential has no spin, and was given Y in place of Tb"], "other_endings": ["in the same DFT with Bi₄Se₃ ending in Bi, Bi at 1.7 Å, which ranks 1.02 J/m² behind: contact potential −1.92 eV and work of separation 1.84 J/m², with a bare work function of 4.44 eV for Bi₄Se₃ and Tb–Bi nearest across (its joined cell's furthest atom, of Bi, moved 2.34 Å; less sure, for a rearranged joined cell and a slab that may have changed form)", "in the same DFT with TbZn ending in Zn, Tb at 1.0 Å, Zn at 2.0 Å, which ranks 1.06 J/m² behind: contact potential −1.28 eV and work of separation 1.80 J/m², with a bare work function of 3.73 eV for TbZn and Zn–Se nearest across (its joined cell's furthest atom, of Se, moved 3.01 Å; less sure, for a rearranged joined cell, the start of a reaction or of mixing and a slab that may have changed form)"], "bonding": "shortest distance across 2.48 Å (Zn–Se, the film's atom first); contacts within 1.17 times their covalent radii and 0.7 Å of both atoms' shortest: Zn–Se 4.7 per nm² at 2.48–2.56 Å, Tb–Se 25.3 per nm² at 2.75–3.17 Å, Tb–Bi 7.9 per nm² at 3.22–3.48 Å", "structure": {"cell_A": [[8.55, 0.0, 0.0], [-4.275, 7.404, 0.0], [0.0, 0.0, 38.4]], "symbols": "Bi Bi Se Bi Se Bi Se Bi Bi Se Bi Se Bi Se Bi Bi Se Bi Se Bi Se Bi Bi Se Bi Se Bi Se Zn Tb Zn Tb Zn Tb Zn Tb Zn Tb Zn Tb Zn Tb Zn Tb Zn Tb Zn Tb Zn Tb Zn Tb Zn Tb Zn Tb Zn Tb Zn Tb Zn Tb Zn Tb", "substrate_atoms": 28, "positions_from_the_learned_potential_A": [[2.14, 1.23, 6.99], [-2.14, 3.7, 8.74], [0.0, 2.47, 11.34], [2.14, 1.23, 12.84], [0.02, 0.07, 14.73], [1.15, 1.82, 16.64], [5.16, 1.78, 19.32], [0.0, 4.94, 6.99], [0.0, 0.0, 8.74], [-2.14, 6.17, 11.34], [0.0, 4.94, 12.84], [6.39, 3.7, 14.47], [-0.57, 6.45, 17.15], [1.86, 3.65, 19.46], [6.41, 1.23, 6.99], [2.14, 3.7, 8.74], [4.28, 2.47, 11.34], [6.41, 1.23, 12.84], [-0.02, 7.39, 14.57], [5.75, 4.39, 16.98], [4.28, 7.31, 19.33], [4.28, 4.94, 6.99], [4.28, 0.0, 8.74], [2.14, 6.17, 11.34], [4.27, 4.94, 12.84], [2.09, 3.72, 14.76], [2.88, 5.72, 16.6], [-1.27, 5.36, 20.12], [5.05, 1.39, 31.41], [3.63, 3.86, 30.78], [-2.07, 3.86, 29.81], [5.05, 1.39, 28.64], [3.63, 3.86, 27.64], [-2.07, 3.86, 26.59], [5.14, 1.53, 25.42], [3.41, 3.87, 24.43], [-2.08, 3.97, 23.84], [5.35, 1.86, 22.19], [3.18, 3.86, 21.64], [-0.86, 2.74, 18.97], [0.78, 3.86, 31.41], [-0.65, 6.33, 30.78], [2.2, 6.33, 29.81], [0.78, 3.86, 28.64], [-0.65, 6.33, 27.64], [2.2, 6.33, 26.59], [0.65, 3.86, 25.48], [-0.58, 6.5, 24.66], [2.18, 6.38, 22.87], [0.34, 3.91, 22.22], [-0.37, 6.83, 21.96], [1.67, 6.45, 19.75], [-3.5, 6.33, 31.41], [-0.65, 1.39, 30.78], [2.2, 1.39, 29.81], [-3.5, 6.33, 28.64], [-0.65, 1.4, 27.64], [2.2, 1.4, 26.59], [-3.45, 6.2, 25.44], [-0.52, 1.22, 24.45], [2.23, 1.36, 22.85], [-3.31, 5.98, 22.11], [-0.38, 1.14, 21.6], [2.56, 0.96, 19.69]], "relaxed_positions_A": [[2.14, 1.23, 6.99], [-2.14, 3.7, 8.74], [0.0, 2.47, 11.34], [2.14, 1.23, 12.84], [0.0, 0.11, 14.75], [1.2, 1.82, 16.61], [5.16, 1.76, 19.34], [0.0, 4.94, 6.99], [0.0, 0.0, 8.74], [-2.14, 6.17, 11.34], [0.0, 4.94, 12.84], [6.4, 3.69, 14.5], [-0.68, 6.39, 17.19], [1.86, 3.64, 19.43], [6.41, 1.23, 6.99], [2.14, 3.7, 8.74], [4.28, 2.47, 11.34], [6.41, 1.23, 12.84], [-0.01, 7.37, 14.62], [5.61, 4.4, 16.96], [4.25, 7.33, 19.3], [4.28, 4.94, 6.99], [4.28, 0.0, 8.74], [2.14, 6.17, 11.34], [4.27, 4.94, 12.84], [2.07, 3.75, 14.78], [2.78, 5.83, 16.46], [-1.28, 5.33, 20.13], [5.08, 1.39, 31.35], [3.66, 3.86, 30.73], [-2.04, 3.86, 29.75], [5.08, 1.39, 28.59], [3.66, 3.87, 27.58], [-2.05, 3.86, 26.53], [5.15, 1.54, 25.36], [3.46, 3.88, 24.39], [-2.04, 3.99, 23.82], [5.34, 1.84, 22.22], [3.22, 3.85, 21.57], [-0.86, 2.77, 18.89], [0.81, 3.86, 31.35], [-0.62, 6.33, 30.73], [2.23, 6.33, 29.75], [0.8, 3.86, 28.59], [-0.62, 6.33, 27.58], [2.23, 6.33, 26.53], [0.68, 3.85, 25.44], [-0.55, 6.49, 24.64], [2.17, 6.38, 22.86], [0.39, 3.87, 22.22], [-0.37, 6.79, 21.93], [1.62, 6.42, 19.69], [-3.47, 6.33, 31.35], [-0.62, 1.39, 30.73], [2.23, 1.39, 29.75], [-3.47, 6.33, 28.59], [-0.62, 1.4, 27.58], [2.23, 1.4, 26.53], [-3.42, 6.2, 25.39], [-0.52, 1.23, 24.42], [2.24, 1.36, 22.86], [-3.33, 6.02, 22.16], [-0.4, 1.14, 21.53], [2.55, 0.95, 19.69]], "largest_force_eV_per_A": 0.038}, "notes_on_the_results": {"warnings": ["Bi₄Se₃ has few states at its Fermi level, which its faces, strain or doping can therefore move, and it's calculated without spin–orbit coupling.", "The joined cell has rearranged, moving an atom of Se in Bi₄Se₃ by 3.7 Å and an atom of Tb in TbZn by 2.2 Å, and another search could end elsewhere.", "The crystals have begun to react or mix, and the values include that. These atoms have lost at least half of their shortest bonds to their own crystal, and are bonded to the other: 1 Se of Bi₄Se₃ (from Bi to Tb), 2 Bi of Bi₄Se₃ (from Se to Tb), 1 Se of Bi₄Se₃ (from Bi to Zn) and 1 Tb of TbZn (from Zn to Se).", "In the joined cell, through much of the slab of Bi₄Se₃, some distances between neighbours have changed by about 1.0 Å beyond any strain, so it may no longer have the structure that is named.", "In the joined cell, through much of the slab of TbZn, some distances between neighbours have changed by about 0.5 Å beyond any strain, so it may no longer have the structure that is named."]}, "run_times": ["structure search with the learned potential PET-MAD and D3 (64 atoms): 89 s on 16 vCPUs (AMD EPYC).", "r²SCAN+rVV10 relaxation of a slab in our DFT code, 7 runs (28 to 64 atoms): 13 to 353 s each on 16 vCPUs (AMD EPYC, Intel Xeon).", "r²SCAN+rVV10 single point of a slab in our DFT code, 3 runs (64 atoms): 162 to 423 s each on 60 vCPUs (AMD EPYC, Intel Xeon).", "r²SCAN+rVV10 single point of a slab in our DFT code, 4 runs (28 to 36 atoms): 52 to 244 s each on 16 vCPUs (Intel Xeon)."]}